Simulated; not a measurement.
{"formula": "Mg5Au6Sn", "space_group": "Cmmm", "property": "Mössbauer parameters", "of": {"nucleus": "197Au"}, "method": {"name": "r²SCAN", "program": "dft", "known_error": "Those of linear gold(I) were 11 to 38% too small, and those of square-planar gold(III) up to 1.9 mm/s off, most of all where the measured one is near zero."}, "notes": ["Spin–orbit coupling is left out, which can move the gradients at and beside Au and Sn. In our tests it moved some heavy elements' by next to nothing, and Bi's in Bi₂Se₃ by over half.", "Where the asymmetry is near 1, the signs and Vzz's axis say little.", "The line was fitted to shifts from −1.47 to +2.45 mm/s, so one outside that range may be further off."], "caution": "Some of these results are doubtful; see the notes after them.", "structure": {"cell": {"a": 4.627, "b": 13.988, "c": 6.708}, "sites": [["Mg", "2a", 0, 0, 0], ["Mg", "4i", 0, 0.3328, 0], ["Mg", "4j", 0, 0.3349, 0.5], ["Au", "4l", 0, 0.5, 0.2314], ["Au", "8n", 0, 0.1736, 0.2462], ["Sn", "2d", 0, 0, 0.5]], "relaxed_in": "r²SCAN", "starting_structure": "a calculated one from the Alexandria database"}, "values": {"sites": {"Au1": {"isomer_shift_mm_per_s": null, "quadrupole_splitting_mm_per_s": -0.37, "Vzz_1e21_V_per_m2": -3.11, "asymmetry": 0.88, "Vzz_axis": "along c (towards a neighbouring Au)"}, "Au2": {"isomer_shift_mm_per_s": null, "quadrupole_splitting_mm_per_s": 0.23, "Vzz_1e21_V_per_m2": 2.11, "asymmetry": 0.23, "Vzz_axis": "along c"}}}, "ground_state": {"method": "r²SCAN", "program": "dft", "energy_above_hull_meV_per_atom": 36, "magnetic_order": "none"}, "notes_on_the_results": {"notes": ["The parameters are for atoms at rest. Velocities are for the γ ray of 77.3 keV. The splitting has the sign of eQVzz, for the ground level's tabulated quadrupole moment Q of +547 mb (Stone, IAEA, INDC(NDS)-0833, 2021). A site's number counts its element's sites in the structure's order.", "At Au1 the isomer shift comes out as +4.20 mm/s.", "At Au1, a coarser mesh of k-points changes the quadrupole splitting by 0.03 mm/s.", "At Au2 the isomer shift comes out as +4.02 mm/s.", "At Au2, a coarser mesh of k-points changes the quadrupole splitting by 0.03 mm/s.", "By Löwdin's projections in the DFT code, Au1's d orbitals hold 9.79 electrons, and dxy + dx²−y² − (dxz + dyz)/2 − dz² is +0.01, with z along the axis of Vzz; Au2's d orbitals hold 9.81 electrons, and dxy + dx²−y² − (dxz + dyz)/2 − dz² is 0.00, with z along the axis of Vzz. These counts move charge from anions to cations, so they compare only between sites with like neighbours, and to about 0.03 electron. A positive imbalance makes Vzz more positive, but uneven p orbitals, which aren't counted, often outweigh it.", "The isomer shift is against a source in Pt, from the density at the nucleus by a straight line that is fitted to the measured shifts of 12 sites. It misses those by nearly a fifth of their range, so the shift isn't given as a value."]}, "run_times": {"this_property": ["r²SCAN single point with electric field gradients (12 atoms, 900 k-points): 89 s on 4 vCPUs (Intel Xeon).", "r²SCAN single point with electric field gradients on a coarser k-mesh as a check (12 atoms, 432 k-points): 56 s on 4 vCPUs (Intel Xeon).", "r²SCAN single point (12 atoms, 432 k-points): 23 s on 16 vCPUs (Intel Xeon).", "Together these used 16 vCPU-minutes."]}}